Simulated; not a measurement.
{"material": "amorphous Ge₁₂Te₈₈", "family": "infrared chalcogenide glasses", "design": {"base": "Te", "second": "Ge", "second_percent": 12, "third": null, "third_percent": 0, "fourth": null, "fourth_percent": 0}, "nominal_atomic_percent": {"Ge": 12.0, "Te": 88.0}, "method": "One cell of this glass, which learned potentials quenched from the melt and DFT then relaxed. One cell's values scatter about the glass's. The melts were cooled under a load, which was chosen to bring six trial glasses near their measured densities. So fast a quench leaves more disorder than a real glass has, and the composition may really crystallise or unmix. VASP then calculated the cells in r²SCAN+rVV10 at one k-point, without spin. A cell counts as relaxed if no force is over 0.15 eV/Å. A learned potential proposes how the ions follow a strain or a field, and directions in which it slides are pinned. That can leave one cell's modulus a fifth too high. The moduli are Voigt's averages, an upper bound. Neighbours are counted within 0.4 Å of the sum of their covalent radii but not across four-membered rings, and their means are over the atoms. The mean bond length averages each kind of bond's median. The formation energy is from the elements' crystals and molecules, whose runs had their own cutoff and k-meshes, with no correction. The electrons' responses are plain r²SCAN's. The spectrum is of independent electrons on a finer mesh, with the empty bands raised by HSE06's shift. Tauc's line is fitted where α is 100,000 to 400,000 per cm. The index is at 1550 nm, from that spectrum alone. The index leaves out the defects' absorption, below the Tauc gap or under 0.25 eV in r²SCAN. A nearly gapless cell's index can be a fifth from the others'.", "check_against_measurements": {"summary": "Against measurements on chalcogenide films and glasses, this method's mean error, and its root-mean-square error in a change, were: density 3% low and 4% (32 cases, and 1 with no value); Young's modulus 14% low and 20% (32 cases); index 7% high and 11% (18 cases); dielectric constant κ 4% high and 24% (8 cases, and 2 with no value); Tauc gap 22% low and 29% (27 cases). Over amorphous materials of all sorts, they were 1% high and 2% for 50 bond lengths, and 1% high and 13% for 53 coordination numbers. Between like materials the Tauc gap did no better than predicting no change. There were too few cases to judge dielectric constant κ. No formation energy or thermal conductivity was compared.", "properties": {"density": {"bar": "met", "least_change_taken_as_resolved": "10%"}, "Young's modulus": {"bar": "missed, with an error in a change of 20%, against a bar of 13% and 44% for predicting no change", "least_change_taken_as_resolved": "22%"}, "refractive index": {"bar": "missed, with an error in a change of 11%, against a bar of 3.5% and 22% for predicting no change", "least_change_taken_as_resolved": "13%"}, "mean bond length": {"bar": "missed, with an error in a change of 2.7% among films, against a bar of 2% and 22% for predicting no change", "least_change_taken_as_resolved": "4%"}, "mean coordination number": {"bar": "missed, with an error in a change of 13% (15% among films), against a bar of 10% and 69% for predicting no change", "least_change_taken_as_resolved": "17%"}}, "failed": {"Tauc gap, between like materials": "an error in a change of 29%, against a bar of 9% and 24% for predicting no change"}}, "atoms_in_the_cell": {"Ge": 12, "Te": 88}, "density_g_per_cm3": 5.693, "youngs_modulus_gpa": 17.611, "mean_coordination": 2.34, "mean_bond_length_angstrom": 2.771, "formation_energy_ev_per_atom": 0.106, "refractive_index": 4.566, "bulk_modulus_gpa": 17.257, "shear_modulus_gpa": 6.621, "hse06_gap_between_levels_at_gamma_ev": 0.308, "failures": ["It gave no response to a field. Its gap in r²SCAN is under 0.25 eV, which is too narrow for a finite field."], "structure_from_the_learned_potential": {"cubic_cell_side_angstrom": 15.232, "positions_angstrom": {"Ge": [[8.418, 1.891, 9.283], [1.157, 6.778, 3.61], [1.352, 2.897, 4.339], [5.033, 13.262, 12.249], [7.606, 12.61, 14.751], [12.352, 3.902, 2.967], [9.788, 14.329, 7.017], [0.104, 5.026, 10.322], [13.769, 11.289, 11.68], [5.294, 6.836, 3.763], [5.622, 5.031, 13.179], [7.269, 5.297, 10.036]], "Te": [[2.806, 2.301, 12.721], [1.422, 1.37, 9.751], [7.134, 13.764, 7.04], [4.202, 1.078, 2.009], [6.399, 6.545, 1.376], [7.28, 0.144, 2.321], [10.838, 11.333, 14.794], [11.439, 9.945, 2.872], [7.215, 3.585, 3.734], [8.376, 3.472, 0.062], [14.855, 10.62, 14.002], [1.442, 5.165, 5.647], [3.336, 12.239, 1.477], [13.97, 13.46, 14.792], [12.1, 9.377, 11.012], [11.467, 7.971, 6.304], [13.067, 7.473, 2.224], [1.091, 7.889, 10.237], [11.5, 4.689, 9.13], [13.878, 9.641, 8.075], [9.294, 9.025, 1.436], [6.33, 10.324, 14.435], [5.713, 2.819, 14.495], [5.427, 10.5, 1.803], [1.151, 4.504, 12.784], [1.982, 3.852, 8.734], [2.868, 1.386, 5.843], [14.216, 0.827, 8.432], [4.381, 7.302, 7.908], [3.216, 8.379, 3.706], [14.349, 0.813, 2.002], [10.404, 1.543, 7.647], [14.92, 13.075, 2.338], [7.759, 5.257, 7.48], [15.091, 13.745, 6.08], [11.096, 5.347, 0.723], [12.705, 13.659, 11.996], [10.53, 1.921, 3.023], [13.184, 4.309, 14.389], [7.148, 8.245, 4.973], [1.196, 13.958, 11.794], [10.073, 10.396, 5.832], [5.604, 9.923, 6.63], [2.075, 12.107, 6.177], [7.085, 1.185, 5.273], [0.043, 11.55, 9.552], [9.246, 10.787, 8.537], [6.751, 12.063, 4.94], [4.912, 4.379, 10.753], [6.388, 11.465, 10.844], [9.678, 7.339, 8.348], [9.482, 12.834, 12.915], [11.313, 14.051, 4.888], [14.656, 8.616, 4.307], [4.996, 0.041, 10.513], [5.766, 14.391, 14.477], [8.677, 13.002, 1.877], [3.19, 14.6, 3.916], [1.152, 10.603, 2.309], [2.173, 3.095, 1.86], [1.762, 8.234, 7.475], [3.84, 6.177, 14.8], [12.809, 11.9, 6.067], [3.221, 8.672, 13.749], [3.979, 11.053, 9.484], [7.983, 6.216, 13.381], [11.049, 1.44, 12.136], [13.302, 2.798, 10.286], [10.84, 4.579, 5.107], [11.638, 0.811, 0.757], [14.145, 1.869, 4.541], [8.925, 6.597, 2.836], [3.926, 8.011, 10.766], [9.215, 0.967, 14.217], [11.187, 8.752, 13.611], [7.386, 7.746, 11.032], [10.714, 13.04, 9.116], [3.58, 13.568, 8.141], [0.31, 7.8, 13.352], [2.8, 12.048, 12.919], [7.804, 14.788, 10.327], [9.015, 3.619, 11.198], [0.806, 0.346, 14.002], [6.296, 2.523, 7.812], [13.075, 6.381, 12.529], [4.809, 4.502, 4.809], [0.132, 5.665, 1.498], [13.03, 5.031, 6.783]]}}, "structure_relaxed_by_dft": {"cubic_cell_side_angstrom": 15.225, "positions_angstrom": {"Ge": [[8.325, 2.014, 9.338], [1.075, 6.638, 3.751], [1.533, 2.872, 4.401], [5.001, 13.125, 12.386], [7.577, 12.533, 14.918], [12.512, 3.683, 2.952], [9.957, 14.343, 7.161], [0.211, 4.882, 10.101], [13.834, 11.257, 11.641], [5.239, 6.904, 3.785], [5.581, 5.09, 13.078], [7.269, 5.468, 10.016]], "Te": [[2.909, 2.437, 12.602], [0.929, 0.867, 8.79], [7.292, 13.725, 7.326], [4.283, 1.143, 1.975], [6.345, 6.504, 1.405], [7.344, 0.029, 2.486], [10.845, 11.343, 14.886], [11.403, 9.905, 2.928], [7.05, 3.482, 3.804], [8.161, 3.637, 0.182], [14.842, 10.643, 14.025], [1.449, 5.093, 5.824], [3.161, 12.127, 1.523], [14.022, 13.689, 14.603], [12.082, 9.393, 11.098], [11.452, 7.954, 6.364], [13.132, 7.508, 1.907], [1.099, 7.653, 10.038], [11.427, 4.814, 9.27], [14.062, 9.695, 7.948], [9.32, 8.944, 1.412], [6.316, 10.222, 14.7], [5.424, 2.844, 14.345], [5.377, 10.584, 2.041], [0.999, 4.428, 12.67], [2.106, 3.386, 8.771], [3.293, 1.399, 5.706], [13.453, 1.104, 8.052], [4.376, 7.2, 7.789], [3.065, 8.362, 3.768], [14.278, 0.778, 1.946], [10.219, 1.705, 7.526], [14.825, 13.097, 2.359], [7.701, 5.612, 7.464], [0.034, 13.446, 5.5], [11.146, 5.307, 0.754], [12.664, 13.609, 12.0], [10.442, 1.954, 3.066], [13.226, 4.334, 14.411], [7.151, 8.338, 4.892], [1.444, 14.205, 11.564], [10.095, 10.417, 5.834], [5.656, 9.942, 6.652], [2.25, 11.976, 6.141], [7.021, 1.157, 5.508], [0.14, 11.571, 9.511], [9.536, 10.906, 8.636], [6.743, 12.162, 5.139], [4.956, 4.373, 10.582], [6.378, 11.399, 10.924], [9.652, 7.494, 8.441], [9.384, 12.782, 13.025], [11.33, 14.099, 4.903], [14.417, 8.435, 4.271], [4.941, 15.146, 10.607], [5.682, 14.275, 14.635], [8.776, 12.924, 2.011], [3.246, 14.554, 3.811], [0.923, 10.486, 2.127], [2.309, 3.189, 1.918], [1.721, 8.266, 7.354], [3.791, 6.273, 14.653], [12.833, 11.825, 5.888], [3.31, 8.79, 13.604], [4.03, 10.996, 9.526], [8.025, 6.062, 13.5], [10.945, 1.428, 12.114], [12.998, 2.557, 10.373], [11.139, 4.612, 5.108], [11.408, 1.004, 0.623], [14.335, 1.786, 4.521], [8.87, 6.488, 2.837], [3.974, 7.957, 10.585], [8.965, 1.144, 14.384], [11.247, 8.781, 13.726], [7.334, 7.82, 11.167], [11.368, 12.976, 8.986], [3.759, 13.607, 8.187], [0.371, 7.954, 13.392], [2.653, 12.085, 12.916], [7.789, 15.032, 10.643], [8.965, 3.767, 11.21], [0.843, 0.443, 13.858], [6.143, 2.48, 7.939], [13.216, 6.378, 12.514], [4.831, 4.593, 5.028], [0.14, 5.604, 1.54], [13.123, 5.156, 7.034]]}}, "run_times": ["melt and quench on a learned NEP in LAMMPS, and an anneal on PET-MAD-S 1.6, 6 runs (100 atoms): 767 to 1,042 s each on 4 vCPUs (AMD EPYC, Intel Xeon).", "r²SCAN+rVV10 relaxation in VASP, 6 runs (100 atoms): 1,013 to 2,198 s each on 16 vCPUs (AMD EPYC).", "a step, with no result, 4 runs: 94 to 148 s each on 16 vCPUs (AMD EPYC).", "r²SCAN+rVV10 elastic constants in VASP, 6 runs (100 atoms): 1,262 to 2,021 s each on 16 vCPUs (AMD EPYC).", "HSE06 levels in VASP, 4 runs (100 atoms): 174 to 220 s each on 16 vCPUs (AMD EPYC, Intel Xeon).", "r²SCAN optical spectrum in VASP, 4 runs (100 atoms): 424 to 1,210 s each on 16 vCPUs (AMD EPYC, Intel Xeon)."]}